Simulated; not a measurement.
{"formula": "Cs2Cu3AcF12", "space_group": "R-3m", "property": "a calculation that gave no result", "of": {"calculation": "a sum over the Fermi surface"}, "method": {"name": "a sum over the Fermi surface, for the crystal as relaxed in r²SCAN", "program": "dft"}, "notes": ["The remaining notes are on the crystal's structure and ground state.", "Without a U, r²SCAN can turn an insulating oxide or halide with moments into a metal.", "r²SCAN can give a metal moments that are too large, or that the real one lacks, and can choose the wrong order."], "caution": "The crystal's structure or ground state is in some doubt; see the notes after the results.", "structure": {"cell": {"a": 7.685, "c": 16.78}, "sites": [["Cs", "6c", 0, 0, 0.3935], ["Cu", "9d", 0.5, 0, 0.5], ["Ac", "3a", 0, 0, 0], ["F", "18h", 0.1197, 0.8803, 0.147], ["F", "18h", 0.1558, 0.8442, 0.7216]], "relaxed_in": "r²SCAN", "starting_structure": "a calculated one from the Alexandria database"}, "ground_state": {"method": "r²SCAN", "program": "dft", "energy_above_hull_meV_per_atom": 28, "magnetic_order": "ferromagnetic", "kind_of_order_is_decided_in_this_method": false}, "notes_on_the_results": {"notes": ["The sums over the Fermi surface didn't settle. Its pockets are too small for the densest k-meshes that were used.", "The remaining notes are on the crystal's structure and ground state.", "The magnetic order is undecided, since the lowest states are too close to rank with confidence."]}, "run_times": {"this_calculation": ["r²SCAN single point with band energies, 50 runs (18 atoms, 400 k-points, spin-polarised): from 50 s (bands at 290 k-points) to 5.1 min (bands at 417 k-points) on 16 vCPUs, summing to 2.4 h.", "BoltzTraP2, band interpolation and Boltzmann transport, 5 runs (18 atoms, 3 bands): from 2 s (231 irreducible k-points) to 21 s (1,652 irreducible k-points) on 4 vCPUs (AMD EPYC), summing to 32 s.", "BoltzTraP2, band interpolation and Boltzmann transport, 2 runs (18 atoms, 3 bands): 72 s (4,579 irreducible k-points) and 15 min (13,131 irreducible k-points) on 32 vCPUs.", "Together these used 48 vCPU-hours."]}}